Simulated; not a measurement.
{"formula": "CaTi2O5", "space_group": "Pbam", "property": "Seebeck coefficient against doping and temperature", "of": {"carriers": "holes"}, "method": {"name": "Boltzmann equation at a constant relaxation time, on r²SCAN's bands with spin–orbit coupling", "program": "The DFT code and BoltzTraP2 26.3.1", "known_error": "In our only tests with gaps over 1 eV in r²SCAN, on three oxides and TiCoSb, whose gaps reach 2.2 eV, it fell short of all 14 measured coefficients, typically by a third. Our checks add no k-points between the lines that a note describes, so a value can occasionally be off by several times what they show, above all where many bands cross near an edge, as in a supercell."}, "notes": ["Each mass is that of one parabolic band with as many holes and the same conductivity or Seebeck coefficient.", "The values without an axis are for grains of all orientations side by side.", "While one sign of carrier conducts, the coefficient depends on how the relaxation time changes with energy, and not on its length. The second set of values has scattering in proportion to the density of states, which in doped crystals missed measurements by more, nearly always falling short, and sometimes had the wrong sign.", "Doping only moves the Fermi level in the static crystal's bands, which is crude at 10²¹ per cm³. Phonon drag and polarons are left out, and whether the crystal can be so doped or so heated isn't calculated.", "The remaining notes are on the crystal's structure and ground state.", "In a wide-gap oxide of Ti, V, Nb, Ta, Mo or W, the gap in r²SCAN is typically 0 to 15% below the measured edge of absorption, by our tests."], "caution": "Some of these results are doubtful; see the notes after them.", "values": {"net_doping_per_cm3": [1e+18, 1e+19, 1e+20, 1e+21], "seebeck_coefficient_microvolt_per_K": {"300 K": [763, 564, 368, 183], "600 K": [827, 629, 431, 233], "900 K": [856, 657, 459, 260]}, "seebeck_coefficient_with_scattering_by_density_of_states_microvolt_per_K": {"300 K": [695, 497, 302, 132], "600 K": [796, 598, 400, 209], "900 K": [839, 641, 442, 246]}, "seebeck_coefficient_by_axis_microvolt_per_K": {"a": {"300 K": [813, 615, 416, 214], "600 K": [857, 658, 460, 260], "900 K": [879, 681, 482, 283]}, "b": {"300 K": [null, null, null, null], "600 K": [null, null, null, null], "900 K": [null, null, null, null]}, "c": {"300 K": [731, 533, 336, 153], "600 K": [811, 612, 414, 219], "900 K": [845, 646, 448, 250]}}, "conductivity_over_relaxation_time_1e18_per_ohm_m_s": {"300 K": [0.01, 0.1, 0.99, 8.9], "600 K": [0.0072, 0.072, 0.71, 6.8], "900 K": [0.0056, 0.056, 0.56, 5.4]}, "conductivity_over_relaxation_time_by_axis_1e18_per_ohm_m_s": {"a": {"300 K": [0.0025, 0.025, 0.26, 2.7], "600 K": [0.0025, 0.025, 0.25, 2.4], "900 K": [0.0022, 0.022, 0.22, 2.2]}, "b": {"300 K": [null, null, null, null], "600 K": [null, null, null, null], "900 K": [null, null, null, null]}, "c": {"300 K": [0.011, 0.11, 1.1, 8.6], "600 K": [0.0065, 0.065, 0.64, 5.8], "900 K": [0.0048, 0.048, 0.47, 4.5]}}, "fermi_level_below_the_valence_band_top_eV": {"300 K": [-0.17, -0.11, -0.05, 0.02], "600 K": [-0.39, -0.28, -0.16, -0.03], "900 K": [-0.64, -0.46, -0.28, -0.09]}, "conductivity_mass_in_electron_masses": {"300 K": [2.8, 2.8, 2.9, 3.2], "600 K": [3.9, 3.9, 4.0, 4.2], "900 K": [5.0, 5.0, 5.0, 5.2]}, "seebeck_mass_in_electron_masses": {"300 K": [8.1, 8.1, 8.1, 8.3], "600 K": [6.6, 6.6, 6.6, 6.3], "900 K": [5.5, 5.5, 5.5, 5.3]}, "highest_power_factor_over_relaxation_time_1e10_W_per_m_K2_s": {"300 K": 30, "600 K": 37, "900 K": 36}, "doping_at_that_power_factor_per_cm3": {"300 K": 1e+21, "600 K": 1e+21, "900 K": 1e+21}, "seebeck_coefficient_at_that_power_factor_microvolt_per_K": {"300 K": 183, "600 K": 233, "900 K": 260}, "gap_of_these_bands_eV": 3.1}, "structure": {"cell": {"a": 7.559, "b": 8.531, "c": 5.854}, "sites": [["Ca", "4g", 0.1362, 0.3353, 0], ["Ti", "4e", 0, 0, 0.2407], ["Ti", "4h", 0.1152, 0.6424, 0.5], ["O", "4f", 0, 0.5, 0.2871], ["O", "4g", 0.1566, 0.0564, 0], ["O", "4h", 0.1585, 0.0742, 0.5], ["O", "8i", 0.1046, 0.7946, 0.2606]], "relaxed_in": "r²SCAN", "starting_structure": "a guess, made by putting other elements into another crystal's structure, and relaxing or resizing it with learned potentials"}, "ground_state": {"method": "r²SCAN", "program": "dft", "energy_above_hull_meV_per_atom": 0, "magnetic_order": "none"}, "notes_on_the_results": {"notes": ["The bands have a gap of 3.10 eV, against a gap of 3.10 eV without spin–orbit coupling.", "Within 0.3 eV of their top, the valence bands have maxima at the zone-boundary point k = (0, 0.5, 0) (one valley, shared by 2 bands), at a point near k = (0, 0, 0.22) (2 valleys, 0.01 eV lower), at the zone-boundary point k = (0, 0, 0.5) (one valley, 0.04 eV lower), at the zone-boundary point k = (0, 0, 0.5) (one valley, 0.18 eV lower) and further off at other points. Here k is in the reciprocal axes of the conventional cell. Valleys with a barrier of under 15 meV between them count as one. Where two bands cross, the interpolation can make the crossing look like a valley.", "The sums count the calculated bands' states within 1.2 eV of the band edges, with BoltzTraP2's limit on the Fermi function's argument (fd._FD_XMAX) set to 60. For the second set, our script finds the mean squared velocity at each energy in bins of 0.005 meV, on up to eight randomly shifted k-meshes.", "BoltzTraP2 interpolated the bands from 343 k-points that symmetry leaves distinct, and misses further points near the edges by about 2 meV. The crystal's lattice planes lie up to 8.5 Å apart, so each k-point near a band edge was put on a line of 12 across the zone, at right angles to those planes. As a check, the sums were repeated with lines of half as many, and with a Fourier series that is smoother from one line to the next, each time with other random shifts. That changes the given tables of Seebeck coefficients and conductivities by 5% or less, with a coefficient's size taken as at least 86 μV/K and at most 500. Any that it changes by over 5%, or doesn't give, is null, as is an axis's coefficient wherever its conductivity is. So is any mass or power factor that rests on one, or itself changes by over 10%, or whose best doping isn't settled.", "The highest power factor is sought among the dopings of 10¹⁷ to 10²¹ per cm³ that give the coefficient the carriers' own sign, and leave the Fermi level within 0.5 eV of the gap. At 300, 600 and 900 K it is still rising at one of those limits."]}, "run_times": {"this_property": ["r²SCAN+SOC single point with band energies, 2 runs (32 atoms, 24 k-points): 67 s (bands at 30 k-points) and 1.8 min (bands at 112 k-points) on 16 vCPUs (AMD EPYC).", "r²SCAN+SOC single point with band energies, 2 runs (32 atoms, 24 k-points): 2.2 min (bands at 117 k-points) and 2.9 min (bands at 118 k-points) on 16 vCPUs (Intel Xeon).", "BoltzTraP2, band interpolation and Boltzmann transport, 3 runs (32 atoms, 32 bands): from 43 s to 57 s (both of those: 343 irreducible k-points) on 4 vCPUs (AMD EPYC), summing to 2.5 min.", "BoltzTraP2, band interpolation and search for valleys (32 atoms, 32 bands, 114 irreducible k-points): 2 s on 4 vCPUs (AMD EPYC).", "Together these used 2.3 vCPU-hours."]}}